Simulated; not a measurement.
{"formula": "C32H34N4O10", "space_group": "P-1", "property": "electric field gradients and quadrupole couplings", "method": {"name": "r²SCAN+rVV10", "program": "dft", "known_error": "In our tests on 74 crystals, 83 quadrupole couplings of various elements lay typically 10% from the measured ones, and within 25% four times in five, though small ones can be far off."}, "notes": ["The gradients are for atoms at rest. Vzz is the tensor's principal value of largest size. A coupling is the size of eQVzz/h, for the isotope's tabulated quadrupole moment Q (Stone, IAEA, INDC(NDS)-0833, 2021). A site's number counts its element's sites in the structure's order.", "Our tests had no ²H, and no ¹⁴N in a molecule. Where water or a CH₃, NH₃ or NH₄ group turns, a measured coupling is an average, and can be far smaller."], "caution": "The crystal's structure or ground state is in some doubt; see the notes after the results.", "values": {"sites": {"C1": {"Vzz_1e21_V_per_m2": 3.47, "asymmetry": 0.56}, "C2": {"Vzz_1e21_V_per_m2": 3.06, "asymmetry": 0.2}, "C3": {"Vzz_1e21_V_per_m2": 2.38, "asymmetry": 0.03}, "C4": {"Vzz_1e21_V_per_m2": 2.01, "asymmetry": 0.37}, "C5": {"Vzz_1e21_V_per_m2": 3.41, "asymmetry": 0.14}, "C6": {"Vzz_1e21_V_per_m2": 3.46, "asymmetry": 0.59}, "C7": {"Vzz_1e21_V_per_m2": 3.33, "asymmetry": 0.72}, "C8": {"Vzz_1e21_V_per_m2": -3.02, "asymmetry": 0.41}, "C9": {"Vzz_1e21_V_per_m2": 1.77, "asymmetry": 0.34}, "C10": {"Vzz_1e21_V_per_m2": 2.47, "asymmetry": 0.47}, "C11": {"Vzz_1e21_V_per_m2": 3.3, "asymmetry": 0.1}, "C12": {"Vzz_1e21_V_per_m2": 2.5, "asymmetry": 0.46}, "C13": {"Vzz_1e21_V_per_m2": -1.01, "asymmetry": 0.54}, "C14": {"Vzz_1e21_V_per_m2": 2.21, "asymmetry": 0.47}, "C15": {"Vzz_1e21_V_per_m2": -3.04, "asymmetry": 0.32}, "C16": {"Vzz_1e21_V_per_m2": 3.59, "asymmetry": 0.28}, "H1": {"Vzz_1e21_V_per_m2": 2.57, "asymmetry": 0.05, "isotope": "2H", "quadrupole_coupling_size_MHz": 0.178, "highest_NQR_line_MHz": 0.136}, "H2": {"Vzz_1e21_V_per_m2": 2.76, "asymmetry": 0.06, "isotope": "2H", "quadrupole_coupling_size_MHz": 0.191, "highest_NQR_line_MHz": 0.146}, "H3": {"Vzz_1e21_V_per_m2": 3.32, "asymmetry": 0.15, "isotope": "2H", "quadrupole_coupling_size_MHz": 0.23, "highest_NQR_line_MHz": 0.181}, "H4": {"Vzz_1e21_V_per_m2": 2.85, "asymmetry": 0.08, "isotope": "2H", "quadrupole_coupling_size_MHz": 0.197, "highest_NQR_line_MHz": 0.152}, "H5": {"Vzz_1e21_V_per_m2": 2.89, "asymmetry": 0.06, "isotope": "2H", "quadrupole_coupling_size_MHz": 0.199, "highest_NQR_line_MHz": 0.153}, "H6": {"Vzz_1e21_V_per_m2": 2.89, "asymmetry": 0.04, "isotope": "2H", "quadrupole_coupling_size_MHz": 0.2, "highest_NQR_line_MHz": 0.152}, "H7": {"Vzz_1e21_V_per_m2": 2.7, "asymmetry": 0.07, "isotope": "2H", "quadrupole_coupling_size_MHz": 0.187, "highest_NQR_line_MHz": 0.144}, "H8": {"Vzz_1e21_V_per_m2": 2.72, "asymmetry": 0.07, "isotope": "2H", "quadrupole_coupling_size_MHz": 0.188, "highest_NQR_line_MHz": 0.144}, "H9": {"Vzz_1e21_V_per_m2": 2.83, "asymmetry": 0.09, "isotope": "2H", "quadrupole_coupling_size_MHz": 0.195, "highest_NQR_line_MHz": 0.151}, "H10": {"Vzz_1e21_V_per_m2": 2.63, "asymmetry": 0.03, "isotope": "2H", "quadrupole_coupling_size_MHz": 0.182, "highest_NQR_line_MHz": 0.138}, "H11": {"Vzz_1e21_V_per_m2": 2.74, "asymmetry": 0.07, "isotope": "2H", "quadrupole_coupling_size_MHz": 0.189, "highest_NQR_line_MHz": 0.145}, "H12": {"Vzz_1e21_V_per_m2": 2.68, "asymmetry": 0.07, "isotope": "2H", "quadrupole_coupling_size_MHz": 0.185, "highest_NQR_line_MHz": 0.142}, "H13": {"Vzz_1e21_V_per_m2": 2.78, "asymmetry": 0.07, "isotope": "2H", "quadrupole_coupling_size_MHz": 0.192, "highest_NQR_line_MHz": 0.148}, "H14": {"Vzz_1e21_V_per_m2": 2.87, "asymmetry": 0.14, "isotope": "2H", "quadrupole_coupling_size_MHz": 0.198, "highest_NQR_line_MHz": 0.155}, "H15": {"Vzz_1e21_V_per_m2": 2.69, "asymmetry": 0.08, "isotope": "2H", "quadrupole_coupling_size_MHz": 0.186, "highest_NQR_line_MHz": 0.144}, "H16": {"Vzz_1e21_V_per_m2": 2.72, "asymmetry": 0.03, "isotope": "2H", "quadrupole_coupling_size_MHz": 0.188, "highest_NQR_line_MHz": 0.142}, "H17": {"Vzz_1e21_V_per_m2": 2.69, "asymmetry": 0.07, "isotope": "2H", "quadrupole_coupling_size_MHz": 0.186, "highest_NQR_line_MHz": 0.142}, "O1": {"Vzz_1e21_V_per_m2": -14.9, "asymmetry": 0.18, "isotope": "17O", "quadrupole_coupling_size_MHz": 9.19, "highest_NQR_line_MHz": 2.74}, "O2": {"Vzz_1e21_V_per_m2": -15.9, "asymmetry": 0.13, "isotope": "17O", "quadrupole_coupling_size_MHz": 9.85, "highest_NQR_line_MHz": 2.95}, "O3": {"Vzz_1e21_V_per_m2": 15.0, "asymmetry": 0.66, "isotope": "17O", "quadrupole_coupling_size_MHz": 9.27, "highest_NQR_line_MHz": 2.6}, "O4": {"Vzz_1e21_V_per_m2": -12.9, "asymmetry": 0.48, "isotope": "17O", "quadrupole_coupling_size_MHz": 8.01, "highest_NQR_line_MHz": 2.3}, "O5": {"Vzz_1e21_V_per_m2": 14.9, "asymmetry": 0.64, "isotope": "17O", "quadrupole_coupling_size_MHz": 9.25, "highest_NQR_line_MHz": 2.6}, "N1": {"Vzz_1e21_V_per_m2": -7.78, "asymmetry": 0.1, "Vzz_axis": "at 89° to its shortest bond (to C)", "isotope": "14N", "quadrupole_coupling_size_MHz": 3.85, "highest_NQR_line_MHz": 2.98}, "N2": {"Vzz_1e21_V_per_m2": -6.42, "asymmetry": 0.09, "Vzz_axis": "at 88° to its shortest bond (to C)", "isotope": "14N", "quadrupole_coupling_size_MHz": 3.17, "highest_NQR_line_MHz": 2.45}}}, "structure": {"cell": {"a": 6.19, "b": 8.468, "c": 14.82, "alpha": 81.41, "beta": 89.58, "gamma": 69.43}, "sites": [["C", "2i", 0.0177, 0.0457, 0.1023], ["C", "2i", 0.0877, 0.6816, 0.9981], ["C", "2i", 0.2131, 0.708, 0.7292], ["C", "2i", 0.2146, 0.5558, 0.7802], ["C", "2i", 0.2615, 0.5931, 0.5168], ["C", "2i", 0.2903, 0.3068, 0.6155], ["C", "2i", 0.33, 0.8413, 0.4091], ["C", "2i", 0.3828, 0.5772, 0.2469], ["C", "2i", 0.3835, 0.4232, 0.2954], ["C", "2i", 0.3766, 0.4237, 0.5543], ["C", "2i", 0.3878, 0.7932, 0.9371], ["C", "2i", 0.3934, 0.6661, 0.4614], ["C", "2i", 0.4173, 0.8819, 0.6341], ["C", "2i", 0.4145, 0.72, 0.6907], ["C", "2i", 0.415, 0.4113, 0.7926], ["C", "2i", 0.4596, 0.0028, 0.6931], ["H", "2i", 0.0518, 0.0473, 0.8611], ["H", "2i", 0.0992, 0.2834, 0.0034], ["H", "2i", 0.0745, 0.7075, 0.2767], ["H", "2i", 0.0535, 0.8174, 0.7174], ["H", "2i", 0.0576, 0.545, 0.8089], ["H", "2i", 0.084, 0.663, 0.5302], ["H", "2i", 0.1531, 0.6632, 0.0687], ["H", "2i", 0.1671, 0.5625, 0.9706], ["H", "2i", 0.2256, 0.4187, 0.3262], ["H", "2i", 0.2533, 0.9484, 0.595], ["H", "2i", 0.319, 0.0452, 0.7388], ["H", "2i", 0.3795, 0.0585, 0.2652], ["H", "2i", 0.4075, 0.91, 0.9029], ["H", "2i", 0.436, 0.8286, 0.1512], ["H", "2i", 0.4708, 0.7631, 1.0053], ["H", "2i", 0.4442, 0.1484, 0.414], ["H", "2i", 0.4724, 0.6893, 0.8983], ["O", "2i", 0.0936, 0.3355, 0.6402], ["O", "2i", 0.1507, 0.9614, 0.4058], ["O", "2i", 0.1956, 0.7236, 0.2374], ["O", "2i", 0.2274, 0.0197, 0.1044], ["O", "2i", 0.4087, 0.2625, 0.8384], ["N", "2i", 0.1448, 0.8171, 0.9438], ["N", "2i", 0.4731, 0.1547, 0.6371]], "relaxed_in": "r²SCAN+rVV10", "starting_structure": "a measured one from the Crystallography Open Database"}, "ground_state": {"method": "r²SCAN+rVV10", "program": "dft", "energy_above_hull_meV_per_atom": 179, "magnetic_order": "none"}, "notes_on_the_results": {"notes": ["By Löwdin's projections, N1's p orbital along the axis of Vzz holds 1.54 electrons, and the two across it 1.18 each on average; N2's p orbital along the axis of Vzz holds 1.53 electrons, and the two across it 1.20 each on average. These counts move charge from anions to cations, so they compare only between sites with like neighbours, and to about 0.03 electron. In our tests such counts followed large changes of a gradient, but not always those of about 10%.", "The remaining notes are on the crystal's structure and ground state.", "Its volume ends 8% smaller than in the measured structure from which it began. The calculation leaves out thermal and zero-point expansion.", "In our tests on crystals of molecules, so narrow a gap in r²SCAN+rVV10 was typically 25 to 40% narrower than HSE06's, which may itself be too narrow."]}, "run_times": {"this_property": ["r²SCAN+rVV10 single point with electric field gradients (80 atoms, 72 k-points): 52 s on 16 vCPUs (Intel Xeon).", "r²SCAN+rVV10 single point (80 atoms, 72 k-points): 50 s on 16 vCPUs (AMD EPYC).", "Together these used 27 vCPU-minutes."]}}